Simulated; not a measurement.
{"series": "Short-range repulsion between Au and another atom", "what_changes": "the other atom's element", "about": "These values are gathered from the members' own records, and the series may have further members that aren't given here. A pair of members is compared in the methods that have both. The methods disagree on it if two put it in opposite orders, each by more than any stated margin, and it's otherwise too close to tell if one is within that margin. Signs are counted likewise. A percentage is null where the mean size is within the margin. Agreement between methods doesn't show that they're right.", "quantities": [{"quantity": "the closest approach at 10 eV, in Å", "methods_and_checks": [{"for": ["H", "He", "Li", "Be", "B", "C", "N", "O", "F", "Ne", "Na", "Mg", "Al", "Si", "P", "S", "Cl", "Ar", "K", "Ca", "Sc", "Ti", "V", "Cr", "Mn", "Fe", "Co", "Ni", "Zn", "Ga", "Ge", "As", "Se", "Br", "Kr", "Rb", "Sr", "Y", "Zr", "Nb", "Mo", "Ru", "Rh", "Pd", "Ag", "Cd", "In", "Sn", "Sb", "Te", "I", "Xe", "Cs", "Ba", "La", "Lu", "Hf", "Ta", "W", "Re", "Os", "Ir", "Pt", "Au", "Hg", "Tl", "Pb", "Bi"], "about": "All-electron calculations in PySCF, spin-unrestricted, with scalar relativity (spin-free X2C), Gaussian nuclei, density fitting and no spin–orbit coupling. The basis is Dyall's uncontracted all-electron triple-zeta one, to which we added even-tempered diffuse functions, and d and f functions in its gaps. It has no counterpoise correction. Of the functionals, r²SCAN is the main one, and only ωB97M-V has a term for dispersion. At each distance r²SCAN searched the spins and the numbers of filled σ, π, δ and φ orbitals, in the like double-zeta basis, with real orbitals and the symmetry C2v. It moved one electron at a time, tried the neighbouring distances' configurations and orbitals, and tried opposite spins on the two atoms. The other methods ranked up to twelve of its configurations within 2 eV of its lowest, in that basis. Its own lowest few and each of theirs were then run in the triple-zeta basis, where each method gives its lowest. They all start from r²SCAN's orbitals, so they can miss a state that it puts higher or lacks, as where Hartree–Fock would part the two spins further, or slide into another of the same symmetry. No solution's stability was tested, so one may be a saddle point, and too high. For each free atom, up to eight within 2 eV were run in every method. A d-block atom was also run from every high-spin filling of its s and d orbitals, and of their hybrids. Under about 100 eV, Hartree–Fock then made a like search of its own for the pair, and gives the lower of its two results. MP2 and CCSD(T) weren't run on that search's states. The turning point of a head-on collision with that energy in the centre-of-mass frame, by interpolating each method's energies. MP2 and CCSD(T) freeze the inner shells of heavy pairs. Hartree–Fock has no correlation, so it's also tallied apart. Pairs of noble gases missed our check against 26 curves of 14 pairs, which were fitted to the scattering of fast beams between 1954 and 1974, and mostly come from one review (Leonas, Sov. Phys. Usp. 15, 266 (1973)). At the middles of those curves, from 0.4 to 78 eV, r²SCAN's closest approach is off by a mean 5.4% (the mark was 5%, the signed mean is +3.7% and the worst 13%), CCSD(T)'s by 5.4% and the ZBL formula's by 9.7%. In its changes between pairs, of a mean 0.61 Å, r²SCAN is off by 21% (the mark was a third), with the right sign in 219 of the 222 over 0.1 Å. Other pairs are unchecked."}, {"for": ["Tc"], "about": "All-electron calculations in PySCF, spin-unrestricted, with scalar relativity (spin-free X2C), Gaussian nuclei, density fitting and no spin–orbit coupling. The basis is Dyall's uncontracted all-electron triple-zeta one, to which we added even-tempered diffuse functions, and d and f functions in its gaps. It has no counterpoise correction. Of the functionals, r²SCAN is the main one, and only ωB97M-V has a term for dispersion. At each distance r²SCAN searched the spins and the numbers of filled σ, π, δ and φ orbitals, in the like double-zeta basis, with real orbitals and the symmetry C2v. It moved one electron at a time, tried the neighbouring distances' configurations and orbitals, and tried opposite spins on the two atoms. The other methods ranked up to twelve of its configurations within 2 eV of its lowest, in that basis. Its own lowest few and each of theirs were then run in the triple-zeta basis, where each method gives its lowest. They all start from r²SCAN's orbitals, so they can miss a state that it puts higher or lacks, as where Hartree–Fock would part the two spins further, or slide into another of the same symmetry. No solution's stability was tested, so one may be a saddle point, and too high. For each free atom, up to eight within 2 eV were run in every method. A d-block atom was also run from every high-spin filling of its s and d orbitals, and of their hybrids. Under about 100 eV, Hartree–Fock then made a like search of its own for the pair, and gives the lower of its two results. MP2 and CCSD(T) weren't run on that search's states. Since r²SCAN doesn't keep Tc's d⁵s², every method, with MP2 and CCSD(T), was also run under about 15 eV from the free atoms' Hartree–Fock orbitals, with Tc in that state and any spins opposed, and gives its lowest result. The turning point of a head-on collision with that energy in the centre-of-mass frame, by interpolating each method's energies. MP2 and CCSD(T) freeze the inner shells of heavy pairs. Hartree–Fock has no correlation, so it's also tallied apart. Pairs of noble gases missed our check against 26 curves of 14 pairs, which were fitted to the scattering of fast beams between 1954 and 1974, and mostly come from one review (Leonas, Sov. Phys. Usp. 15, 266 (1973)). At the middles of those curves, from 0.4 to 78 eV, r²SCAN's closest approach is off by a mean 5.4% (the mark was 5%, the signed mean is +3.7% and the worst 13%), CCSD(T)'s by 5.4% and the ZBL formula's by 9.7%. In its changes between pairs, of a mean 0.61 Å, r²SCAN is off by 21% (the mark was a third), with the right sign in 219 of the 222 over 0.1 Å. Other pairs are unchecked."}], "members": [{"member": "H", "r²SCAN": 0.906, "LDA": 0.9, "PBE0": 0.91, "ωB97M-V": 0.911, "Hartree–Fock": 0.931, "MP2": 0.901, "CCSD(T)": 0.904}, {"member": "He", "r²SCAN": 1.139, "LDA": 1.124, "PBE0": 1.144, "ωB97M-V": 1.148, "Hartree–Fock": 1.161, "MP2": 1.138, "CCSD(T)": 1.141}, {"member": "Li", "r²SCAN": 1.238, "LDA": 1.217, "PBE0": 1.244, "ωB97M-V": 1.245, "Hartree–Fock": 1.283, "MP2": 1.234, "CCSD(T)": 1.237}, {"member": "Be", "r²SCAN": 1.262, "LDA": 1.249, "PBE0": 1.271, "ωB97M-V": 1.278, "Hartree–Fock": 1.3, "MP2": 1.27, "CCSD(T)": 1.28}, {"member": "B", "r²SCAN": 1.236, "LDA": 1.218, "PBE0": 1.241, "ωB97M-V": 1.243, "Hartree–Fock": 1.28, "MP2": 1.231, "CCSD(T)": 1.241}, {"member": "C", "r²SCAN": 1.243, "LDA": 1.222, "PBE0": 1.248, "ωB97M-V": 1.251, "Hartree–Fock": 1.3, "MP2": 1.241, "CCSD(T)": 1.253}, {"member": "N", "r²SCAN": 1.275, "LDA": 1.253, "PBE0": 1.281, "ωB97M-V": 1.286, "Hartree–Fock": 1.348, "MP2": 1.279, "CCSD(T)": 1.29}, {"member": "O", "r²SCAN": 1.291, "LDA": 1.268, "PBE0": 1.298, "ωB97M-V": 1.301, "Hartree–Fock": 1.355, "MP2": 1.294, "CCSD(T)": 1.304}, {"member": "F", "r²SCAN": 1.324, "LDA": 1.303, "PBE0": 1.328, "ωB97M-V": 1.331, "Hartree–Fock": 1.366, "MP2": 1.326, "CCSD(T)": 1.332}, {"member": "Ne", "r²SCAN": 1.488, "LDA": 1.473, "PBE0": 1.496, "ωB97M-V": 1.499, "Hartree–Fock": 1.512, "MP2": 1.491, "CCSD(T)": 1.493}, {"member": "Na", "r²SCAN": 1.52, "LDA": 1.499, "PBE0": 1.526, "ωB97M-V": 1.529, "Hartree–Fock": 1.564, "MP2": 1.52, "CCSD(T)": 1.522}, {"member": "Mg", "r²SCAN": 1.536, "LDA": 1.523, "PBE0": 1.547, "ωB97M-V": 1.555, "Hartree–Fock": 1.574, "MP2": 1.547, "CCSD(T)": 1.553}, {"member": "Al", "r²SCAN": 1.506, "LDA": 1.488, "PBE0": 1.513, "ωB97M-V": 1.515, "Hartree–Fock": 1.552, "MP2": 1.507, "CCSD(T)": 1.515}, {"member": "Si", "r²SCAN": 1.493, "LDA": 1.475, "PBE0": 1.501, "ωB97M-V": 1.503, "Hartree–Fock": 1.543, "MP2": 1.494, "CCSD(T)": 1.503}, {"member": "P", "r²SCAN": 1.498, "LDA": 1.478, "PBE0": 1.505, "ωB97M-V": 1.508, "Hartree–Fock": 1.554, "MP2": 1.501, "CCSD(T)": 1.51}, {"member": "S", "r²SCAN": 1.5, "LDA": 1.479, "PBE0": 1.507, "ωB97M-V": 1.51, "Hartree–Fock": 1.556, "MP2": 1.499, "CCSD(T)": 1.51}, {"member": "Cl", "r²SCAN": 1.517, "LDA": 1.496, "PBE0": 1.522, "ωB97M-V": 1.527, "Hartree–Fock": 1.567, "MP2": 1.514, "CCSD(T)": 1.526}, {"member": "Ar", "r²SCAN": 1.634, "LDA": 1.61, "PBE0": 1.641, "ωB97M-V": 1.649, "Hartree–Fock": 1.682, "MP2": 1.637, "CCSD(T)": 1.647}, {"member": "K", "r²SCAN": 1.621, "LDA": 1.593, "PBE0": 1.631, "ωB97M-V": 1.639, "Hartree–Fock": 1.704, "MP2": 1.625, "CCSD(T)": 1.638}, {"member": "Ca", "r²SCAN": 1.602, "LDA": 1.58, "PBE0": 1.618, "ωB97M-V": 1.633, "Hartree–Fock": 1.688, "MP2": 1.622, "CCSD(T)": 1.638}, {"member": "Sc", "r²SCAN": 1.578, "LDA": 1.551, "PBE0": 1.594, "ωB97M-V": 1.608, "Hartree–Fock": 1.667, "MP2": 1.581, "CCSD(T)": 1.606}, {"member": "Ti", "r²SCAN": 1.575, "LDA": 1.539, "PBE0": 1.583, "ωB97M-V": 1.6, "Hartree–Fock": 1.671, "MP2": 1.575, "CCSD(T)": 1.597}, {"member": "V", "r²SCAN": 1.575, "LDA": 1.543, "PBE0": 1.588, "ωB97M-V": 1.598, "Hartree–Fock": 1.67, "MP2": 1.567, "CCSD(T)": 1.585}, {"member": "Cr", "r²SCAN": 1.592, "LDA": 1.564, "PBE0": 1.608, "ωB97M-V": 1.614, "Hartree–Fock": 1.681}, {"member": "Mn", "r²SCAN": 1.596, "LDA": 1.571, "PBE0": 1.615, "ωB97M-V": 1.63, "Hartree–Fock": 1.681, "MP2": 1.622, "CCSD(T)": 1.629}, {"member": "Fe", "r²SCAN": 1.577, "LDA": 1.551, "PBE0": 1.594, "ωB97M-V": 1.607, "Hartree–Fock": 1.661, "MP2": 1.597, "CCSD(T)": 1.605}, {"member": "Co", "r²SCAN": 1.576, "LDA": 1.541, "PBE0": 1.593, "ωB97M-V": 1.604, "Hartree–Fock": 1.664, "MP2": 1.584, "CCSD(T)": 1.6}, {"member": "Ni", "r²SCAN": 1.569, "LDA": 1.541, "PBE0": 1.582, "ωB97M-V": 1.59, "Hartree–Fock": 1.656, "MP2": 1.572, "CCSD(T)": 1.585}, {"member": "Zn", "r²SCAN": 1.61, "LDA": 1.597, "PBE0": 1.622, "ωB97M-V": 1.629, "Hartree–Fock": 1.652, "MP2": 1.611, "CCSD(T)": 1.621}, {"member": "Ga", "r²SCAN": 1.587, "LDA": 1.569, "PBE0": 1.597, "ωB97M-V": 1.602, "Hartree–Fock": 1.638, "MP2": 1.583, "CCSD(T)": 1.594}, {"member": "Ge", "r²SCAN": 1.587, "LDA": 1.568, "PBE0": 1.596, "ωB97M-V": 1.601, "Hartree–Fock": 1.64, "MP2": 1.585, "CCSD(T)": 1.595}, {"member": "As", "r²SCAN": 1.599, "LDA": 1.578, "PBE0": 1.607, "ωB97M-V": 1.612, "Hartree–Fock": 1.654, "MP2": 1.606, "CCSD(T)": 1.614}, {"member": "Se", "r²SCAN": 1.605, "LDA": 1.584, "PBE0": 1.612, "ωB97M-V": 1.616, "Hartree–Fock": 1.656, "MP2": 1.607, "CCSD(T)": 1.617}, {"member": "Br", "r²SCAN": 1.621, "LDA": 1.6, "PBE0": 1.626, "ωB97M-V": 1.63, "Hartree–Fock": 1.664, "MP2": 1.619, "CCSD(T)": 1.629}, {"member": "Kr", "r²SCAN": 1.728, "LDA": 1.705, "PBE0": 1.734, "ωB97M-V": 1.74, "Hartree–Fock": 1.77, "MP2": 1.728, "CCSD(T)": 1.738}, {"member": "Rb", "r²SCAN": 1.719, "LDA": 1.693, "PBE0": 1.725, "ωB97M-V": 1.732, "Hartree–Fock": 1.79, "MP2": 1.717, "CCSD(T)": 1.73}, {"member": "Sr", "r²SCAN": 1.712, "LDA": 1.692, "PBE0": 1.724, "ωB97M-V": 1.737, "Hartree–Fock": 1.782}, {"member": "Y", "r²SCAN": 1.686, "LDA": 1.661, "PBE0": 1.695, "ωB97M-V": 1.704, "Hartree–Fock": 1.755, "MP2": 1.685, "CCSD(T)": 1.701}, {"member": "Zr", "r²SCAN": 1.679, "LDA": 1.649, "PBE0": 1.685, "ωB97M-V": 1.697, "Hartree–Fock": 1.753, "MP2": 1.675, "CCSD(T)": 1.698}, {"member": "Nb", "r²SCAN": 1.679, "LDA": 1.648, "PBE0": 1.687, "ωB97M-V": 1.694, "Hartree–Fock": 1.764, "MP2": 1.669, "CCSD(T)": 1.687}, {"member": "Mo", "r²SCAN": 1.7, "LDA": 1.669, "PBE0": 1.711, "ωB97M-V": 1.718, "Hartree–Fock": 1.795}, {"member": "Tc", "r²SCAN": 1.692, "LDA": 1.661, "PBE0": 1.703, "ωB97M-V": 1.715, "Hartree–Fock": 1.784, "MP2": 1.703, "CCSD(T)": 1.721}, {"member": "Ru", "r²SCAN": 1.691, "LDA": 1.653, "PBE0": 1.702, "ωB97M-V": 1.706, "Hartree–Fock": 1.775, "MP2": 1.692, "CCSD(T)": 1.709}, {"member": "Rh", "r²SCAN": 1.692, "LDA": 1.66, "PBE0": 1.703, "ωB97M-V": 1.708, "Hartree–Fock": 1.787, "MP2": 1.69, "CCSD(T)": 1.708}, {"member": "Pd", "r²SCAN": 1.708, "LDA": 1.689, "PBE0": 1.723, "ωB97M-V": 1.736, "Hartree–Fock": 1.774, "MP2": 1.715, "CCSD(T)": 1.726}, {"member": "Ag", "r²SCAN": 1.733, "LDA": 1.712, "PBE0": 1.744, "ωB97M-V": 1.749, "Hartree–Fock": 1.793, "MP2": 1.729, "CCSD(T)": 1.742}, {"member": "Cd", "r²SCAN": 1.765, "LDA": 1.749, "PBE0": 1.776, "ωB97M-V": 1.783, "Hartree–Fock": 1.809, "MP2": 1.765, "CCSD(T)": 1.776}, {"member": "In", "r²SCAN": 1.74, "LDA": 1.72, "PBE0": 1.748, "ωB97M-V": 1.755, "Hartree–Fock": 1.794, "MP2": 1.734, "CCSD(T)": 1.746}, {"member": "Sn", "r²SCAN": 1.735, "LDA": 1.714, "PBE0": 1.743, "ωB97M-V": 1.749, "Hartree–Fock": 1.789, "MP2": 1.73, "CCSD(T)": 1.742}, {"member": "Sb", "r²SCAN": 1.739, "LDA": 1.716, "PBE0": 1.745, "ωB97M-V": 1.751, "Hartree–Fock": 1.793, "MP2": 1.736, "CCSD(T)": 1.747}, {"member": "Te", "r²SCAN": 1.737, "LDA": 1.714, "PBE0": 1.742, "ωB97M-V": 1.748, "Hartree–Fock": 1.787}, {"member": "I", "r²SCAN": 1.742, "LDA": 1.72, "PBE0": 1.746, "ωB97M-V": 1.752, "Hartree–Fock": 1.787, "MP2": 1.742, "CCSD(T)": 1.752}, {"member": "Xe", "r²SCAN": 1.827, "LDA": 1.804, "PBE0": 1.833, "ωB97M-V": 1.839, "Hartree–Fock": 1.872, "MP2": 1.828, "CCSD(T)": 1.838}, {"member": "Cs", "r²SCAN": 1.8, "LDA": 1.775, "PBE0": 1.807, "ωB97M-V": 1.813, "Hartree–Fock": 1.873, "MP2": 1.801, "CCSD(T)": 1.814}, {"member": "Ba", "r²SCAN": 1.777, "LDA": 1.759, "PBE0": 1.792, "ωB97M-V": 1.803, "Hartree–Fock": 1.854, "MP2": 1.79, "CCSD(T)": 1.804}, {"member": "La", "r²SCAN": 1.738, "LDA": 1.712, "PBE0": 1.751, "ωB97M-V": 1.758, "Hartree–Fock": 1.827, "MP2": 1.746, "CCSD(T)": 1.766}, {"member": "Lu", "r²SCAN": 1.691, "LDA": 1.666, "PBE0": 1.701, "ωB97M-V": 1.708, "Hartree–Fock": 1.758, "MP2": 1.679, "CCSD(T)": 1.699}, {"member": "Hf", "r²SCAN": 1.694, "LDA": 1.669, "PBE0": 1.705, "ωB97M-V": 1.713, "Hartree–Fock": 1.768, "MP2": 1.686, "CCSD(T)": 1.704}, {"member": "Ta", "r²SCAN": 1.696, "LDA": 1.669, "PBE0": 1.707, "ωB97M-V": 1.717, "Hartree–Fock": 1.775}, {"member": "W", "r²SCAN": 1.713, "LDA": 1.685, "PBE0": 1.725, "ωB97M-V": 1.731, "Hartree–Fock": 1.801}, {"member": "Re", "r²SCAN": 1.732, "LDA": 1.702, "PBE0": 1.747, "ωB97M-V": 1.759, "Hartree–Fock": 1.816, "MP2": 1.752, "CCSD(T)": 1.761}, {"member": "Os", "r²SCAN": 1.72, "LDA": 1.691, "PBE0": 1.734, "ωB97M-V": 1.747, "Hartree–Fock": 1.802, "MP2": 1.725, "CCSD(T)": 1.744}, {"member": "Ir", "r²SCAN": 1.718, "LDA": 1.689, "PBE0": 1.732, "ωB97M-V": 1.743, "Hartree–Fock": 1.806, "MP2": 1.725, "CCSD(T)": 1.74}, {"member": "Pt", "r²SCAN": 1.73, "LDA": 1.708, "PBE0": 1.745, "ωB97M-V": 1.754, "Hartree–Fock": 1.81, "MP2": 1.731, "CCSD(T)": 1.747}, {"member": "Au", "r²SCAN": 1.761, "LDA": 1.741, "PBE0": 1.773, "ωB97M-V": 1.78, "Hartree–Fock": 1.825, "MP2": 1.758, "CCSD(T)": 1.774}, {"member": "Hg", "r²SCAN": 1.819, "LDA": 1.802, "PBE0": 1.829, "ωB97M-V": 1.835, "Hartree–Fock": 1.864, "MP2": 1.819, "CCSD(T)": 1.831}, {"member": "Tl", "r²SCAN": 1.797, "LDA": 1.775, "PBE0": 1.805, "ωB97M-V": 1.811, "Hartree–Fock": 1.852, "MP2": 1.79, "CCSD(T)": 1.803}, {"member": "Pb", "r²SCAN": 1.796, "LDA": 1.773, "PBE0": 1.803, "ωB97M-V": 1.809, "Hartree–Fock": 1.851, "MP2": 1.789, "CCSD(T)": 1.801}, {"member": "Bi", "r²SCAN": 1.802, "LDA": 1.777, "PBE0": 1.807, "ωB97M-V": 1.813, "Hartree–Fock": 1.856, "MP2": 1.797, "CCSD(T)": 1.808}], "agreement": {"margin": 0.005, "all methods but Hartree–Fock": {"on_each_member's_sign": {"agree": 69, "disagree": 0}, "on_each_pair's_order": {"agree": 2175, "disagree": 29, "too_close_to_tell": 142}}, "all methods": {"on_each_member's_sign": {"agree": 69, "disagree": 0}, "on_each_pair's_order": {"agree": 2086, "disagree": 115, "too_close_to_tell": 145}}, "LDA against r²SCAN": {"on_each_member's_sign": {"agree": 69, "disagree": 0}, "on_each_pair's_order": {"agree": 2236, "disagree": 0, "too_close_to_tell": 110}, "mean_difference": -0.0231, "mean_absolute_difference_as_percent_of_the_mean_size": 1.4, "mean_absolute_difference_in_changes_between_members_as_percent_of_their_mean_size": 3.5}, "PBE0 against r²SCAN": {"on_each_member's_sign": {"agree": 69, "disagree": 0}, "on_each_pair's_order": {"agree": 2230, "disagree": 0, "too_close_to_tell": 116}, "mean_difference": 0.00952, "mean_absolute_difference_as_percent_of_the_mean_size": 0.6, "mean_absolute_difference_in_changes_between_members_as_percent_of_their_mean_size": 2.3}, "ωB97M-V against r²SCAN": {"on_each_member's_sign": {"agree": 69, "disagree": 0}, "on_each_pair's_order": {"agree": 2210, "disagree": 8, "too_close_to_tell": 128}, "mean_difference": 0.0166, "mean_absolute_difference_as_percent_of_the_mean_size": 1.0, "mean_absolute_difference_in_changes_between_members_as_percent_of_their_mean_size": 4.2}, "MP2 against r²SCAN": {"on_each_member's_sign": {"agree": 63, "disagree": 0}, "on_each_pair's_order": {"agree": 1851, "disagree": 9, "too_close_to_tell": 93}, "mean_difference": 0.00146, "mean_absolute_difference_as_percent_of_the_mean_size": 0.3, "mean_absolute_difference_in_changes_between_members_as_percent_of_their_mean_size": 4.0}, "CCSD(T) against r²SCAN": {"on_each_member's_sign": {"agree": 63, "disagree": 0}, "on_each_pair's_order": {"agree": 1845, "disagree": 13, "too_close_to_tell": 95}, "mean_difference": 0.0136, "mean_absolute_difference_as_percent_of_the_mean_size": 0.9, "mean_absolute_difference_in_changes_between_members_as_percent_of_their_mean_size": 4.7}, "Hartree–Fock against r²SCAN": {"on_each_member's_sign": {"agree": 69, "disagree": 0}, "on_each_pair's_order": {"agree": 2119, "disagree": 86, "too_close_to_tell": 141}, "mean_difference": 0.0638, "mean_absolute_difference_as_percent_of_the_mean_size": 4.0, "mean_absolute_difference_in_changes_between_members_as_percent_of_their_mean_size": 12.1}}}, {"quantity": "the closest approach at 100 eV, in Å", "methods_and_checks": [{"for": ["H", "He", "Li", "Be", "B", "C", "N", "O", "F", "Ne", "Na", "Mg", "Al", "Si", "P", "S", "Cl", "Ar", "K", "Ca", "Sc", "Ti", "V", "Cr", "Mn", "Fe", "Co", "Ni", "Zn", "Ga", "Ge", "As", "Se", "Br", "Kr", "Rb", "Sr", "Y", "Zr", "Nb", "Mo", "Ru", "Rh", "Pd", "Ag", "Cd", "In", "Sn", "Sb", "Te", "I", "Xe", "Cs", "Ba", "La", "Lu", "Hf", "Ta", "W", "Re", "Os", "Ir", "Pt", "Au", "Hg", "Tl", "Pb", "Bi"], "about": "All-electron calculations in PySCF, spin-unrestricted, with scalar relativity (spin-free X2C), Gaussian nuclei, density fitting and no spin–orbit coupling. The basis is Dyall's uncontracted all-electron triple-zeta one, to which we added even-tempered diffuse functions, and d and f functions in its gaps. It has no counterpoise correction. Of the functionals, r²SCAN is the main one, and only ωB97M-V has a term for dispersion. At each distance r²SCAN searched the spins and the numbers of filled σ, π, δ and φ orbitals, in the like double-zeta basis, with real orbitals and the symmetry C2v. It moved one electron at a time, tried the neighbouring distances' configurations and orbitals, and tried opposite spins on the two atoms. The other methods ranked up to twelve of its configurations within 2 eV of its lowest, in that basis. Its own lowest few and each of theirs were then run in the triple-zeta basis, where each method gives its lowest. They all start from r²SCAN's orbitals, so they can miss a state that it puts higher or lacks, as where Hartree–Fock would part the two spins further, or slide into another of the same symmetry. No solution's stability was tested, so one may be a saddle point, and too high. For each free atom, up to eight within 2 eV were run in every method. A d-block atom was also run from every high-spin filling of its s and d orbitals, and of their hybrids. Under about 100 eV, Hartree–Fock then made a like search of its own for the pair, and gives the lower of its two results. MP2 and CCSD(T) weren't run on that search's states. The turning point of a head-on collision with that energy in the centre-of-mass frame, by interpolating each method's energies. MP2 and CCSD(T) freeze the inner shells of heavy pairs. Hartree–Fock has no correlation, so it's also tallied apart. Pairs of noble gases missed our check against 26 curves of 14 pairs, which were fitted to the scattering of fast beams between 1954 and 1974, and mostly come from one review (Leonas, Sov. Phys. Usp. 15, 266 (1973)). At the middles of those curves, from 0.4 to 78 eV, r²SCAN's closest approach is off by a mean 5.4% (the mark was 5%, the signed mean is +3.7% and the worst 13%), CCSD(T)'s by 5.4% and the ZBL formula's by 9.7%. In its changes between pairs, of a mean 0.61 Å, r²SCAN is off by 21% (the mark was a third), with the right sign in 219 of the 222 over 0.1 Å. Other pairs are unchecked."}, {"for": ["Tc"], "about": "All-electron calculations in PySCF, spin-unrestricted, with scalar relativity (spin-free X2C), Gaussian nuclei, density fitting and no spin–orbit coupling. The basis is Dyall's uncontracted all-electron triple-zeta one, to which we added even-tempered diffuse functions, and d and f functions in its gaps. It has no counterpoise correction. Of the functionals, r²SCAN is the main one, and only ωB97M-V has a term for dispersion. At each distance r²SCAN searched the spins and the numbers of filled σ, π, δ and φ orbitals, in the like double-zeta basis, with real orbitals and the symmetry C2v. It moved one electron at a time, tried the neighbouring distances' configurations and orbitals, and tried opposite spins on the two atoms. The other methods ranked up to twelve of its configurations within 2 eV of its lowest, in that basis. Its own lowest few and each of theirs were then run in the triple-zeta basis, where each method gives its lowest. They all start from r²SCAN's orbitals, so they can miss a state that it puts higher or lacks, as where Hartree–Fock would part the two spins further, or slide into another of the same symmetry. No solution's stability was tested, so one may be a saddle point, and too high. For each free atom, up to eight within 2 eV were run in every method. A d-block atom was also run from every high-spin filling of its s and d orbitals, and of their hybrids. Under about 100 eV, Hartree–Fock then made a like search of its own for the pair, and gives the lower of its two results. MP2 and CCSD(T) weren't run on that search's states. Since r²SCAN doesn't keep Tc's d⁵s², every method, with MP2 and CCSD(T), was also run under about 15 eV from the free atoms' Hartree–Fock orbitals, with Tc in that state and any spins opposed, and gives its lowest result. The turning point of a head-on collision with that energy in the centre-of-mass frame, by interpolating each method's energies. MP2 and CCSD(T) freeze the inner shells of heavy pairs. Hartree–Fock has no correlation, so it's also tallied apart. Pairs of noble gases missed our check against 26 curves of 14 pairs, which were fitted to the scattering of fast beams between 1954 and 1974, and mostly come from one review (Leonas, Sov. Phys. Usp. 15, 266 (1973)). At the middles of those curves, from 0.4 to 78 eV, r²SCAN's closest approach is off by a mean 5.4% (the mark was 5%, the signed mean is +3.7% and the worst 13%), CCSD(T)'s by 5.4% and the ZBL formula's by 9.7%. In its changes between pairs, of a mean 0.61 Å, r²SCAN is off by 21% (the mark was a third), with the right sign in 219 of the 222 over 0.1 Å. Other pairs are unchecked."}], "members": [{"member": "H", "r²SCAN": 0.545, "LDA": 0.544, "PBE0": 0.545, "ωB97M-V": 0.545, "Hartree–Fock": 0.547, "MP2": 0.544, "CCSD(T)": 0.544}, {"member": "He", "r²SCAN": 0.672, "LDA": 0.67, "PBE0": 0.672, "ωB97M-V": 0.672, "Hartree–Fock": 0.673, "MP2": 0.67, "CCSD(T)": 0.671}, {"member": "Li", "r²SCAN": 0.757, "LDA": 0.753, "PBE0": 0.757, "ωB97M-V": 0.758, "Hartree–Fock": 0.762, "MP2": 0.756, "CCSD(T)": 0.756}, {"member": "Be", "r²SCAN": 0.816, "LDA": 0.812, "PBE0": 0.817, "ωB97M-V": 0.818, "Hartree–Fock": 0.821, "MP2": 0.819, "CCSD(T)": 0.82}, {"member": "B", "r²SCAN": 0.838, "LDA": 0.834, "PBE0": 0.838, "ωB97M-V": 0.839, "Hartree–Fock": 0.842, "MP2": 0.838, "CCSD(T)": 0.839}, {"member": "C", "r²SCAN": 0.855, "LDA": 0.851, "PBE0": 0.855, "ωB97M-V": 0.856, "Hartree–Fock": 0.859, "MP2": 0.856, "CCSD(T)": 0.857}, {"member": "N", "r²SCAN": 0.878, "LDA": 0.874, "PBE0": 0.878, "ωB97M-V": 0.879, "Hartree–Fock": 0.883, "MP2": 0.879, "CCSD(T)": 0.88}, {"member": "O", "r²SCAN": 0.903, "LDA": 0.898, "PBE0": 0.904, "ωB97M-V": 0.904, "Hartree–Fock": 0.91, "MP2": 0.904, "CCSD(T)": 0.905}, {"member": "F", "r²SCAN": 0.935, "LDA": 0.93, "PBE0": 0.936, "ωB97M-V": 0.936, "Hartree–Fock": 0.942, "MP2": 0.936, "CCSD(T)": 0.937}, {"member": "Ne", "r²SCAN": 0.984, "LDA": 0.979, "PBE0": 0.984, "ωB97M-V": 0.985, "Hartree–Fock": 0.988, "MP2": 0.984, "CCSD(T)": 0.985}, {"member": "Na", "r²SCAN": 1.013, "LDA": 1.008, "PBE0": 1.013, "ωB97M-V": 1.014, "Hartree–Fock": 1.017, "MP2": 1.016, "CCSD(T)": 1.016}, {"member": "Mg", "r²SCAN": 1.035, "LDA": 1.031, "PBE0": 1.036, "ωB97M-V": 1.038, "Hartree–Fock": 1.039, "MP2": 1.041, "CCSD(T)": 1.041}, {"member": "Al", "r²SCAN": 1.044, "LDA": 1.04, "PBE0": 1.045, "ωB97M-V": 1.046, "Hartree–Fock": 1.049, "MP2": 1.048, "CCSD(T)": 1.048}, {"member": "Si", "r²SCAN": 1.048, "LDA": 1.044, "PBE0": 1.049, "ωB97M-V": 1.05, "Hartree–Fock": 1.053, "MP2": 1.05, "CCSD(T)": 1.051}, {"member": "P", "r²SCAN": 1.054, "LDA": 1.049, "PBE0": 1.055, "ωB97M-V": 1.055, "Hartree–Fock": 1.061, "MP2": 1.055, "CCSD(T)": 1.056}, {"member": "S", "r²SCAN": 1.059, "LDA": 1.054, "PBE0": 1.06, "ωB97M-V": 1.06, "Hartree–Fock": 1.066, "MP2": 1.059, "CCSD(T)": 1.061}, {"member": "Cl", "r²SCAN": 1.069, "LDA": 1.063, "PBE0": 1.069, "ωB97M-V": 1.07, "Hartree–Fock": 1.077, "MP2": 1.067, "CCSD(T)": 1.07}, {"member": "Ar", "r²SCAN": 1.093, "LDA": 1.087, "PBE0": 1.094, "ωB97M-V": 1.095, "Hartree–Fock": 1.102, "MP2": 1.093, "CCSD(T)": 1.095}, {"member": "K", "r²SCAN": 1.099, "LDA": 1.093, "PBE0": 1.099, "ωB97M-V": 1.101, "Hartree–Fock": 1.109, "MP2": 1.099, "CCSD(T)": 1.101}, {"member": "Ca", "r²SCAN": 1.099, "LDA": 1.093, "PBE0": 1.1, "ωB97M-V": 1.102, "Hartree–Fock": 1.11, "MP2": 1.102, "CCSD(T)": 1.105}, {"member": "Sc", "r²SCAN": 1.094, "LDA": 1.088, "PBE0": 1.095, "ωB97M-V": 1.097, "Hartree–Fock": 1.104, "MP2": 1.095, "CCSD(T)": 1.098}, {"member": "Ti", "r²SCAN": 1.094, "LDA": 1.088, "PBE0": 1.094, "ωB97M-V": 1.096, "Hartree–Fock": 1.105, "MP2": 1.094, "CCSD(T)": 1.098}, {"member": "V", "r²SCAN": 1.093, "LDA": 1.087, "PBE0": 1.094, "ωB97M-V": 1.095, "Hartree–Fock": 1.104, "MP2": 1.089, "CCSD(T)": 1.094}, {"member": "Cr", "r²SCAN": 1.097, "LDA": 1.091, "PBE0": 1.098, "ωB97M-V": 1.099, "Hartree–Fock": 1.109}, {"member": "Mn", "r²SCAN": 1.097, "LDA": 1.09, "PBE0": 1.099, "ωB97M-V": 1.1, "Hartree–Fock": 1.115, "MP2": 1.1, "CCSD(T)": 1.103}, {"member": "Fe", "r²SCAN": 1.097, "LDA": 1.09, "PBE0": 1.098, "ωB97M-V": 1.1, "Hartree–Fock": 1.113, "MP2": 1.097, "CCSD(T)": 1.101}, {"member": "Co", "r²SCAN": 1.102, "LDA": 1.095, "PBE0": 1.103, "ωB97M-V": 1.105, "Hartree–Fock": 1.116, "MP2": 1.102, "CCSD(T)": 1.106}, {"member": "Ni", "r²SCAN": 1.107, "LDA": 1.101, "PBE0": 1.108, "ωB97M-V": 1.11, "Hartree–Fock": 1.121, "MP2": 1.108, "CCSD(T)": 1.11}, {"member": "Zn", "r²SCAN": 1.137, "LDA": 1.133, "PBE0": 1.139, "ωB97M-V": 1.14, "Hartree–Fock": 1.146, "MP2": 1.139, "CCSD(T)": 1.141}, {"member": "Ga", "r²SCAN": 1.145, "LDA": 1.141, "PBE0": 1.147, "ωB97M-V": 1.148, "Hartree–Fock": 1.153, "MP2": 1.146, "CCSD(T)": 1.148}, {"member": "Ge", "r²SCAN": 1.151, "LDA": 1.146, "PBE0": 1.152, "ωB97M-V": 1.153, "Hartree–Fock": 1.157, "MP2": 1.151, "CCSD(T)": 1.153}, {"member": "As", "r²SCAN": 1.157, "LDA": 1.152, "PBE0": 1.158, "ωB97M-V": 1.159, "Hartree–Fock": 1.165, "MP2": 1.16, "CCSD(T)": 1.161}, {"member": "Se", "r²SCAN": 1.163, "LDA": 1.158, "PBE0": 1.164, "ωB97M-V": 1.165, "Hartree–Fock": 1.171, "MP2": 1.164, "CCSD(T)": 1.166}, {"member": "Br", "r²SCAN": 1.171, "LDA": 1.166, "PBE0": 1.172, "ωB97M-V": 1.173, "Hartree–Fock": 1.179, "MP2": 1.171, "CCSD(T)": 1.173}, {"member": "Kr", "r²SCAN": 1.194, "LDA": 1.188, "PBE0": 1.194, "ωB97M-V": 1.195, "Hartree–Fock": 1.2, "MP2": 1.194, "CCSD(T)": 1.195}, {"member": "Rb", "r²SCAN": 1.199, "LDA": 1.194, "PBE0": 1.199, "ωB97M-V": 1.2, "Hartree–Fock": 1.207, "MP2": 1.199, "CCSD(T)": 1.201}, {"member": "Sr", "r²SCAN": 1.201, "LDA": 1.197, "PBE0": 1.202, "ωB97M-V": 1.204, "Hartree–Fock": 1.209}, {"member": "Y", "r²SCAN": 1.198, "LDA": 1.193, "PBE0": 1.198, "ωB97M-V": 1.2, "Hartree–Fock": 1.205, "MP2": 1.199, "CCSD(T)": 1.201}, {"member": "Zr", "r²SCAN": 1.199, "LDA": 1.193, "PBE0": 1.198, "ωB97M-V": 1.2, "Hartree–Fock": 1.205, "MP2": 1.198, "CCSD(T)": 1.201}, {"member": "Nb", "r²SCAN": 1.2, "LDA": 1.194, "PBE0": 1.2, "ωB97M-V": 1.2, "Hartree–Fock": 1.207, "MP2": 1.199, "CCSD(T)": 1.201}, {"member": "Mo", "r²SCAN": 1.205, "LDA": 1.198, "PBE0": 1.204, "ωB97M-V": 1.205, "Hartree–Fock": 1.213}, {"member": "Tc", "r²SCAN": 1.203, "LDA": 1.197, "PBE0": 1.203, "ωB97M-V": 1.204, "Hartree–Fock": 1.213, "MP2": 1.205, "CCSD(T)": 1.207}, {"member": "Ru", "r²SCAN": 1.206, "LDA": 1.2, "PBE0": 1.206, "ωB97M-V": 1.207, "Hartree–Fock": 1.214, "MP2": 1.207, "CCSD(T)": 1.209}, {"member": "Rh", "r²SCAN": 1.217, "LDA": 1.211, "PBE0": 1.217, "ωB97M-V": 1.219, "Hartree–Fock": 1.225, "MP2": 1.218, "CCSD(T)": 1.22}, {"member": "Pd", "r²SCAN": 1.231, "LDA": 1.227, "PBE0": 1.233, "ωB97M-V": 1.236, "Hartree–Fock": 1.238, "MP2": 1.234, "CCSD(T)": 1.236}, {"member": "Ag", "r²SCAN": 1.249, "LDA": 1.243, "PBE0": 1.25, "ωB97M-V": 1.252, "Hartree–Fock": 1.258, "MP2": 1.251, "CCSD(T)": 1.253}, {"member": "Cd", "r²SCAN": 1.263, "LDA": 1.258, "PBE0": 1.265, "ωB97M-V": 1.266, "Hartree–Fock": 1.273, "MP2": 1.265, "CCSD(T)": 1.268}, {"member": "In", "r²SCAN": 1.268, "LDA": 1.262, "PBE0": 1.269, "ωB97M-V": 1.271, "Hartree–Fock": 1.278, "MP2": 1.269, "CCSD(T)": 1.272}, {"member": "Sn", "r²SCAN": 1.27, "LDA": 1.265, "PBE0": 1.271, "ωB97M-V": 1.273, "Hartree–Fock": 1.28, "MP2": 1.271, "CCSD(T)": 1.273}, {"member": "Sb", "r²SCAN": 1.274, "LDA": 1.267, "PBE0": 1.274, "ωB97M-V": 1.276, "Hartree–Fock": 1.284, "MP2": 1.274, "CCSD(T)": 1.277}, {"member": "Te", "r²SCAN": 1.274, "LDA": 1.267, "PBE0": 1.274, "ωB97M-V": 1.276, "Hartree–Fock": 1.284}, {"member": "I", "r²SCAN": 1.275, "LDA": 1.268, "PBE0": 1.275, "ωB97M-V": 1.276, "Hartree–Fock": 1.284, "MP2": 1.277, "CCSD(T)": 1.279}, {"member": "Xe", "r²SCAN": 1.288, "LDA": 1.282, "PBE0": 1.288, "ωB97M-V": 1.29, "Hartree–Fock": 1.297, "MP2": 1.29, "CCSD(T)": 1.292}, {"member": "Cs", "r²SCAN": 1.285, "LDA": 1.278, "PBE0": 1.285, "ωB97M-V": 1.286, "Hartree–Fock": 1.296, "MP2": 1.287, "CCSD(T)": 1.289}, {"member": "Ba", "r²SCAN": 1.277, "LDA": 1.272, "PBE0": 1.279, "ωB97M-V": 1.28, "Hartree–Fock": 1.291, "MP2": 1.282, "CCSD(T)": 1.284}, {"member": "La", "r²SCAN": 1.263, "LDA": 1.257, "PBE0": 1.265, "ωB97M-V": 1.266, "Hartree–Fock": 1.279, "MP2": 1.267, "CCSD(T)": 1.27}, {"member": "Lu", "r²SCAN": 1.223, "LDA": 1.219, "PBE0": 1.225, "ωB97M-V": 1.226, "Hartree–Fock": 1.231, "MP2": 1.221, "CCSD(T)": 1.226}, {"member": "Hf", "r²SCAN": 1.229, "LDA": 1.224, "PBE0": 1.23, "ωB97M-V": 1.232, "Hartree–Fock": 1.236, "MP2": 1.226, "CCSD(T)": 1.23}, {"member": "Ta", "r²SCAN": 1.234, "LDA": 1.229, "PBE0": 1.235, "ωB97M-V": 1.237, "Hartree–Fock": 1.241}, {"member": "W", "r²SCAN": 1.241, "LDA": 1.235, "PBE0": 1.241, "ωB97M-V": 1.242, "Hartree–Fock": 1.249}, {"member": "Re", "r²SCAN": 1.246, "LDA": 1.24, "PBE0": 1.247, "ωB97M-V": 1.248, "Hartree–Fock": 1.256, "MP2": 1.249, "CCSD(T)": 1.251}, {"member": "Os", "r²SCAN": 1.249, "LDA": 1.243, "PBE0": 1.249, "ωB97M-V": 1.251, "Hartree–Fock": 1.258, "MP2": 1.251, "CCSD(T)": 1.253}, {"member": "Ir", "r²SCAN": 1.258, "LDA": 1.251, "PBE0": 1.259, "ωB97M-V": 1.26, "Hartree–Fock": 1.268, "MP2": 1.259, "CCSD(T)": 1.262}, {"member": "Pt", "r²SCAN": 1.273, "LDA": 1.267, "PBE0": 1.274, "ωB97M-V": 1.276, "Hartree–Fock": 1.281, "MP2": 1.275, "CCSD(T)": 1.277}, {"member": "Au", "r²SCAN": 1.292, "LDA": 1.286, "PBE0": 1.294, "ωB97M-V": 1.295, "Hartree–Fock": 1.303, "MP2": 1.294, "CCSD(T)": 1.296}, {"member": "Hg", "r²SCAN": 1.31, "LDA": 1.305, "PBE0": 1.311, "ωB97M-V": 1.313, "Hartree–Fock": 1.32, "MP2": 1.312, "CCSD(T)": 1.315}, {"member": "Tl", "r²SCAN": 1.316, "LDA": 1.31, "PBE0": 1.317, "ωB97M-V": 1.319, "Hartree–Fock": 1.326, "MP2": 1.317, "CCSD(T)": 1.32}, {"member": "Pb", "r²SCAN": 1.321, "LDA": 1.315, "PBE0": 1.322, "ωB97M-V": 1.324, "Hartree–Fock": 1.331, "MP2": 1.322, "CCSD(T)": 1.324}, {"member": "Bi", "r²SCAN": 1.326, "LDA": 1.319, "PBE0": 1.327, "ωB97M-V": 1.328, "Hartree–Fock": 1.337, "MP2": 1.326, "CCSD(T)": 1.329}], "agreement": {"margin": 0.005, "all methods but Hartree–Fock": {"on_each_member's_sign": {"agree": 69, "disagree": 0}, "on_each_pair's_order": {"agree": 2230, "disagree": 0, "too_close_to_tell": 116}}, "all methods": {"on_each_member's_sign": {"agree": 69, "disagree": 0}, "on_each_pair's_order": {"agree": 2226, "disagree": 0, "too_close_to_tell": 120}}, "LDA against r²SCAN": {"on_each_member's_sign": {"agree": 69, "disagree": 0}, "on_each_pair's_order": {"agree": 2241, "disagree": 0, "too_close_to_tell": 105}, "mean_difference": -0.00538, "mean_absolute_difference_as_percent_of_the_mean_size": 0.5, "mean_absolute_difference_in_changes_between_members_as_percent_of_their_mean_size": 0.7}, "PBE0 against r²SCAN": {"on_each_member's_sign": {"agree": 69, "disagree": 0}, "on_each_pair's_order": {"agree": 2243, "disagree": 0, "too_close_to_tell": 103}, "mean_difference": 0.00071, "mean_absolute_difference_as_percent_of_the_mean_size": 0.1, "mean_absolute_difference_in_changes_between_members_as_percent_of_their_mean_size": 0.5}, "ωB97M-V against r²SCAN": {"on_each_member's_sign": {"agree": 69, "disagree": 0}, "on_each_pair's_order": {"agree": 2240, "disagree": 0, "too_close_to_tell": 106}, "mean_difference": 0.002, "mean_absolute_difference_as_percent_of_the_mean_size": 0.2, "mean_absolute_difference_in_changes_between_members_as_percent_of_their_mean_size": 0.6}, "MP2 against r²SCAN": {"on_each_member's_sign": {"agree": 63, "disagree": 0}, "on_each_pair's_order": {"agree": 1874, "disagree": 0, "too_close_to_tell": 79}, "mean_difference": 0.00102, "mean_absolute_difference_as_percent_of_the_mean_size": 0.1, "mean_absolute_difference_in_changes_between_members_as_percent_of_their_mean_size": 1.1}, "CCSD(T) against r²SCAN": {"on_each_member's_sign": {"agree": 63, "disagree": 0}, "on_each_pair's_order": {"agree": 1874, "disagree": 0, "too_close_to_tell": 79}, "mean_difference": 0.0031, "mean_absolute_difference_as_percent_of_the_mean_size": 0.3, "mean_absolute_difference_in_changes_between_members_as_percent_of_their_mean_size": 1.1}, "Hartree–Fock against r²SCAN": {"on_each_member's_sign": {"agree": 69, "disagree": 0}, "on_each_pair's_order": {"agree": 2241, "disagree": 0, "too_close_to_tell": 105}, "mean_difference": 0.00851, "mean_absolute_difference_as_percent_of_the_mean_size": 0.8, "mean_absolute_difference_in_changes_between_members_as_percent_of_their_mean_size": 2.1}}}, {"quantity": "the closest approach at 100 eV less the ZBL formula's, in % of that", "methods_and_checks": [{"for": ["H", "He", "Li", "Be", "B", "C", "N", "O", "F", "Ne", "Na", "Mg", "Al", "Si", "P", "S", "Cl", "Ar", "K", "Ca", "Sc", "Ti", "V", "Cr", "Mn", "Fe", "Co", "Ni", "Zn", "Ga", "Ge", "As", "Se", "Br", "Kr", "Rb", "Sr", "Y", "Zr", "Nb", "Mo", "Ru", "Rh", "Pd", "Ag", "Cd", "In", "Sn", "Sb", "Te", "I", "Xe", "Cs", "Ba", "La", "Lu", "Hf", "Ta", "W", "Re", "Os", "Ir", "Pt", "Au", "Hg", "Tl", "Pb", "Bi"], "about": "All-electron calculations in PySCF, spin-unrestricted, with scalar relativity (spin-free X2C), Gaussian nuclei, density fitting and no spin–orbit coupling. The basis is Dyall's uncontracted all-electron triple-zeta one, to which we added even-tempered diffuse functions, and d and f functions in its gaps. It has no counterpoise correction. Of the functionals, r²SCAN is the main one, and only ωB97M-V has a term for dispersion. At each distance r²SCAN searched the spins and the numbers of filled σ, π, δ and φ orbitals, in the like double-zeta basis, with real orbitals and the symmetry C2v. It moved one electron at a time, tried the neighbouring distances' configurations and orbitals, and tried opposite spins on the two atoms. The other methods ranked up to twelve of its configurations within 2 eV of its lowest, in that basis. Its own lowest few and each of theirs were then run in the triple-zeta basis, where each method gives its lowest. They all start from r²SCAN's orbitals, so they can miss a state that it puts higher or lacks, as where Hartree–Fock would part the two spins further, or slide into another of the same symmetry. No solution's stability was tested, so one may be a saddle point, and too high. For each free atom, up to eight within 2 eV were run in every method. A d-block atom was also run from every high-spin filling of its s and d orbitals, and of their hybrids. Under about 100 eV, Hartree–Fock then made a like search of its own for the pair, and gives the lower of its two results. MP2 and CCSD(T) weren't run on that search's states. The turning point of a head-on collision with that energy in the centre-of-mass frame, by interpolating each method's energies. MP2 and CCSD(T) freeze the inner shells of heavy pairs. Hartree–Fock has no correlation, so it's also tallied apart. Pairs of noble gases missed our check against 26 curves of 14 pairs, which were fitted to the scattering of fast beams between 1954 and 1974, and mostly come from one review (Leonas, Sov. Phys. Usp. 15, 266 (1973)). At the middles of those curves, from 0.4 to 78 eV, r²SCAN's closest approach is off by a mean 5.4% (the mark was 5%, the signed mean is +3.7% and the worst 13%), CCSD(T)'s by 5.4% and the ZBL formula's by 9.7%. In its changes between pairs, of a mean 0.61 Å, r²SCAN is off by 21% (the mark was a third), with the right sign in 219 of the 222 over 0.1 Å. Other pairs are unchecked."}, {"for": ["Tc"], "about": "All-electron calculations in PySCF, spin-unrestricted, with scalar relativity (spin-free X2C), Gaussian nuclei, density fitting and no spin–orbit coupling. The basis is Dyall's uncontracted all-electron triple-zeta one, to which we added even-tempered diffuse functions, and d and f functions in its gaps. It has no counterpoise correction. Of the functionals, r²SCAN is the main one, and only ωB97M-V has a term for dispersion. At each distance r²SCAN searched the spins and the numbers of filled σ, π, δ and φ orbitals, in the like double-zeta basis, with real orbitals and the symmetry C2v. It moved one electron at a time, tried the neighbouring distances' configurations and orbitals, and tried opposite spins on the two atoms. The other methods ranked up to twelve of its configurations within 2 eV of its lowest, in that basis. Its own lowest few and each of theirs were then run in the triple-zeta basis, where each method gives its lowest. They all start from r²SCAN's orbitals, so they can miss a state that it puts higher or lacks, as where Hartree–Fock would part the two spins further, or slide into another of the same symmetry. No solution's stability was tested, so one may be a saddle point, and too high. For each free atom, up to eight within 2 eV were run in every method. A d-block atom was also run from every high-spin filling of its s and d orbitals, and of their hybrids. Under about 100 eV, Hartree–Fock then made a like search of its own for the pair, and gives the lower of its two results. MP2 and CCSD(T) weren't run on that search's states. Since r²SCAN doesn't keep Tc's d⁵s², every method, with MP2 and CCSD(T), was also run under about 15 eV from the free atoms' Hartree–Fock orbitals, with Tc in that state and any spins opposed, and gives its lowest result. The turning point of a head-on collision with that energy in the centre-of-mass frame, by interpolating each method's energies. MP2 and CCSD(T) freeze the inner shells of heavy pairs. Hartree–Fock has no correlation, so it's also tallied apart. Pairs of noble gases missed our check against 26 curves of 14 pairs, which were fitted to the scattering of fast beams between 1954 and 1974, and mostly come from one review (Leonas, Sov. Phys. Usp. 15, 266 (1973)). At the middles of those curves, from 0.4 to 78 eV, r²SCAN's closest approach is off by a mean 5.4% (the mark was 5%, the signed mean is +3.7% and the worst 13%), CCSD(T)'s by 5.4% and the ZBL formula's by 9.7%. In its changes between pairs, of a mean 0.61 Å, r²SCAN is off by 21% (the mark was a third), with the right sign in 219 of the 222 over 0.1 Å. Other pairs are unchecked."}], "members": [{"member": "H", "r²SCAN": -11.7, "LDA": -11.8, "PBE0": -11.6, "ωB97M-V": -11.6, "Hartree–Fock": -11.3, "MP2": -11.8, "CCSD(T)": -11.8}, {"member": "He", "r²SCAN": -9.6, "LDA": -9.9, "PBE0": -9.6, "ωB97M-V": -9.5, "Hartree–Fock": -9.4, "MP2": -9.8, "CCSD(T)": -9.7}, {"member": "Li", "r²SCAN": -7.6, "LDA": -8.1, "PBE0": -7.6, "ωB97M-V": -7.5, "Hartree–Fock": -7.0, "MP2": -7.7, "CCSD(T)": -7.7}, {"member": "Be", "r²SCAN": -6.6, "LDA": -7.0, "PBE0": -6.5, "ωB97M-V": -6.4, "Hartree–Fock": -6.0, "MP2": -6.2, "CCSD(T)": -6.1}, {"member": "B", "r²SCAN": -8.4, "LDA": -8.9, "PBE0": -8.4, "ωB97M-V": -8.4, "Hartree–Fock": -8.0, "MP2": -8.5, "CCSD(T)": -8.4}, {"member": "C", "r²SCAN": -9.9, "LDA": -10.3, "PBE0": -9.9, "ωB97M-V": -9.9, "Hartree–Fock": -9.5, "MP2": -9.9, "CCSD(T)": -9.8}, {"member": "N", "r²SCAN": -10.2, "LDA": -10.7, "PBE0": -10.2, "ωB97M-V": -10.2, "Hartree–Fock": -9.7, "MP2": -10.2, "CCSD(T)": -10.1}, {"member": "O", "r²SCAN": -9.9, "LDA": -10.4, "PBE0": -9.9, "ωB97M-V": -9.8, "Hartree–Fock": -9.3, "MP2": -9.8, "CCSD(T)": -9.7}, {"member": "F", "r²SCAN": -8.6, "LDA": -9.2, "PBE0": -8.6, "ωB97M-V": -8.6, "Hartree–Fock": -8.0, "MP2": -8.6, "CCSD(T)": -8.5}, {"member": "Ne", "r²SCAN": -5.7, "LDA": -6.2, "PBE0": -5.7, "ωB97M-V": -5.6, "Hartree–Fock": -5.3, "MP2": -5.7, "CCSD(T)": -5.6}, {"member": "Na", "r²SCAN": -4.5, "LDA": -4.9, "PBE0": -4.5, "ωB97M-V": -4.4, "Hartree–Fock": -4.1, "MP2": -4.2, "CCSD(T)": -4.2}, {"member": "Mg", "r²SCAN": -3.8, "LDA": -4.2, "PBE0": -3.7, "ωB97M-V": -3.5, "Hartree–Fock": -3.4, "MP2": -3.3, "CCSD(T)": -3.3}, {"member": "Al", "r²SCAN": -4.2, "LDA": -4.6, "PBE0": -4.1, "ωB97M-V": -4.1, "Hartree–Fock": -3.8, "MP2": -3.9, "CCSD(T)": -3.9}, {"member": "Si", "r²SCAN": -5.0, "LDA": -5.4, "PBE0": -4.9, "ωB97M-V": -4.8, "Hartree–Fock": -4.5, "MP2": -4.8, "CCSD(T)": -4.7}, {"member": "P", "r²SCAN": -5.5, "LDA": -5.9, "PBE0": -5.4, "ωB97M-V": -5.4, "Hartree–Fock": -4.9, "MP2": -5.4, "CCSD(T)": -5.3}, {"member": "S", "r²SCAN": -6.0, "LDA": -6.4, "PBE0": -5.9, "ωB97M-V": -5.9, "Hartree–Fock": -5.3, "MP2": -6.0, "CCSD(T)": -5.8}, {"member": "Cl", "r²SCAN": -6.0, "LDA": -6.5, "PBE0": -6.0, "ωB97M-V": -5.9, "Hartree–Fock": -5.3, "MP2": -6.1, "CCSD(T)": -5.9}, {"member": "Ar", "r²SCAN": -4.6, "LDA": -5.2, "PBE0": -4.6, "ωB97M-V": -4.5, "Hartree–Fock": -3.9, "MP2": -4.7, "CCSD(T)": -4.5}, {"member": "K", "r²SCAN": -4.9, "LDA": -5.5, "PBE0": -4.9, "ωB97M-V": -4.8, "Hartree–Fock": -4.0, "MP2": -4.9, "CCSD(T)": -4.7}, {"member": "Ca", "r²SCAN": -5.7, "LDA": -6.1, "PBE0": -5.5, "ωB97M-V": -5.4, "Hartree–Fock": -4.7, "MP2": -5.3, "CCSD(T)": -5.1}, {"member": "Sc", "r²SCAN": -6.8, "LDA": -7.2, "PBE0": -6.7, "ωB97M-V": -6.5, "Hartree–Fock": -5.8, "MP2": -6.6, "CCSD(T)": -6.3}, {"member": "Ti", "r²SCAN": -7.4, "LDA": -7.9, "PBE0": -7.3, "ωB97M-V": -7.1, "Hartree–Fock": -6.4, "MP2": -7.3, "CCSD(T)": -7.0}, {"member": "V", "r²SCAN": -8.0, "LDA": -8.5, "PBE0": -7.9, "ωB97M-V": -7.8, "Hartree–Fock": -7.1, "MP2": -8.3, "CCSD(T)": -7.9}, {"member": "Cr", "r²SCAN": -8.2, "LDA": -8.7, "PBE0": -8.1, "ωB97M-V": -8.1, "Hartree–Fock": -7.2}, {"member": "Mn", "r²SCAN": -8.7, "LDA": -9.3, "PBE0": -8.6, "ωB97M-V": -8.5, "Hartree–Fock": -7.3, "MP2": -8.5, "CCSD(T)": -8.2}, {"member": "Fe", "r²SCAN": -9.3, "LDA": -9.8, "PBE0": -9.1, "ωB97M-V": -9.0, "Hartree–Fock": -7.9, "MP2": -9.2, "CCSD(T)": -8.9}, {"member": "Co", "r²SCAN": -9.3, "LDA": -9.9, "PBE0": -9.2, "ωB97M-V": -9.0, "Hartree–Fock": -8.1, "MP2": -9.3, "CCSD(T)": -8.9}, {"member": "Ni", "r²SCAN": -9.3, "LDA": -9.8, "PBE0": -9.2, "ωB97M-V": -9.1, "Hartree–Fock": -8.2, "MP2": -9.3, "CCSD(T)": -9.1}, {"member": "Zn", "r²SCAN": -7.7, "LDA": -8.0, "PBE0": -7.5, "ωB97M-V": -7.4, "Hartree–Fock": -7.0, "MP2": -7.5, "CCSD(T)": -7.4}, {"member": "Ga", "r²SCAN": -7.4, "LDA": -7.8, "PBE0": -7.3, "ωB97M-V": -7.2, "Hartree–Fock": -6.8, "MP2": -7.4, "CCSD(T)": -7.2}, {"member": "Ge", "r²SCAN": -7.4, "LDA": -7.8, "PBE0": -7.3, "ωB97M-V": -7.2, "Hartree–Fock": -6.9, "MP2": -7.3, "CCSD(T)": -7.2}, {"member": "As", "r²SCAN": -7.2, "LDA": -7.6, "PBE0": -7.1, "ωB97M-V": -7.0, "Hartree–Fock": -6.6, "MP2": -7.0, "CCSD(T)": -6.9}, {"member": "Se", "r²SCAN": -7.1, "LDA": -7.5, "PBE0": -7.0, "ωB97M-V": -6.9, "Hartree–Fock": -6.5, "MP2": -7.0, "CCSD(T)": -6.9}, {"member": "Br", "r²SCAN": -6.8, "LDA": -7.2, "PBE0": -6.7, "ωB97M-V": -6.6, "Hartree–Fock": -6.2, "MP2": -6.8, "CCSD(T)": -6.6}, {"member": "Kr", "r²SCAN": -5.3, "LDA": -5.8, "PBE0": -5.3, "ωB97M-V": -5.2, "Hartree–Fock": -4.8, "MP2": -5.4, "CCSD(T)": -5.2}, {"member": "Rb", "r²SCAN": -5.2, "LDA": -5.7, "PBE0": -5.2, "ωB97M-V": -5.2, "Hartree–Fock": -4.6, "MP2": -5.3, "CCSD(T)": -5.1}, {"member": "Sr", "r²SCAN": -5.4, "LDA": -5.7, "PBE0": -5.3, "ωB97M-V": -5.2, "Hartree–Fock": -4.7}, {"member": "Y", "r²SCAN": -5.9, "LDA": -6.3, "PBE0": -5.9, "ωB97M-V": -5.8, "Hartree–Fock": -5.4, "MP2": -5.9, "CCSD(T)": -5.7}, {"member": "Zr", "r²SCAN": -6.2, "LDA": -6.6, "PBE0": -6.2, "ωB97M-V": -6.1, "Hartree–Fock": -5.6, "MP2": -6.2, "CCSD(T)": -6.0}, {"member": "Nb", "r²SCAN": -6.3, "LDA": -6.8, "PBE0": -6.4, "ωB97M-V": -6.3, "Hartree–Fock": -5.8, "MP2": -6.5, "CCSD(T)": -6.3}, {"member": "Mo", "r²SCAN": -6.3, "LDA": -6.8, "PBE0": -6.3, "ωB97M-V": -6.3, "Hartree–Fock": -5.6}, {"member": "Tc", "r²SCAN": -6.6, "LDA": -7.2, "PBE0": -6.7, "ωB97M-V": -6.6, "Hartree–Fock": -5.9, "MP2": -6.5, "CCSD(T)": -6.4}, {"member": "Ru", "r²SCAN": -6.7, "LDA": -7.2, "PBE0": -6.7, "ωB97M-V": -6.6, "Hartree–Fock": -6.0, "MP2": -6.6, "CCSD(T)": -6.5}, {"member": "Rh", "r²SCAN": -6.1, "LDA": -6.6, "PBE0": -6.0, "ωB97M-V": -6.0, "Hartree–Fock": -5.5, "MP2": -6.0, "CCSD(T)": -5.8}, {"member": "Pd", "r²SCAN": -5.2, "LDA": -5.5, "PBE0": -5.1, "ωB97M-V": -4.9, "Hartree–Fock": -4.7, "MP2": -5.0, "CCSD(T)": -4.9}, {"member": "Ag", "r²SCAN": -4.1, "LDA": -4.5, "PBE0": -4.0, "ωB97M-V": -3.9, "Hartree–Fock": -3.4, "MP2": -4.0, "CCSD(T)": -3.8}, {"member": "Cd", "r²SCAN": -3.3, "LDA": -3.7, "PBE0": -3.1, "ωB97M-V": -3.0, "Hartree–Fock": -2.5, "MP2": -3.1, "CCSD(T)": -2.9}, {"member": "In", "r²SCAN": -3.1, "LDA": -3.6, "PBE0": -3.0, "ωB97M-V": -2.9, "Hartree–Fock": -2.4, "MP2": -3.0, "CCSD(T)": -2.8}, {"member": "Sn", "r²SCAN": -3.2, "LDA": -3.6, "PBE0": -3.1, "ωB97M-V": -3.0, "Hartree–Fock": -2.5, "MP2": -3.1, "CCSD(T)": -2.9}, {"member": "Sb", "r²SCAN": -3.1, "LDA": -3.6, "PBE0": -3.1, "ωB97M-V": -3.0, "Hartree–Fock": -2.3, "MP2": -3.1, "CCSD(T)": -2.9}, {"member": "Te", "r²SCAN": -3.3, "LDA": -3.8, "PBE0": -3.3, "ωB97M-V": -3.2, "Hartree–Fock": -2.6}, {"member": "I", "r²SCAN": -3.5, "LDA": -4.0, "PBE0": -3.5, "ωB97M-V": -3.3, "Hartree–Fock": -2.8, "MP2": -3.3, "CCSD(T)": -3.2}, {"member": "Xe", "r²SCAN": -2.7, "LDA": -3.1, "PBE0": -2.6, "ωB97M-V": -2.5, "Hartree–Fock": -2.0, "MP2": -2.5, "CCSD(T)": -2.4}, {"member": "Cs", "r²SCAN": -3.1, "LDA": -3.6, "PBE0": -3.1, "ωB97M-V": -3.0, "Hartree–Fock": -2.3, "MP2": -2.9, "CCSD(T)": -2.8}, {"member": "Ba", "r²SCAN": -3.9, "LDA": -4.3, "PBE0": -3.8, "ωB97M-V": -3.6, "Hartree–Fock": -2.9, "MP2": -3.5, "CCSD(T)": -3.4}, {"member": "La", "r²SCAN": -5.1, "LDA": -5.6, "PBE0": -5.0, "ωB97M-V": -4.9, "Hartree–Fock": -4.0, "MP2": -4.8, "CCSD(T)": -4.6}, {"member": "Lu", "r²SCAN": -10.3, "LDA": -10.6, "PBE0": -10.2, "ωB97M-V": -10.0, "Hartree–Fock": -9.7, "MP2": -10.4, "CCSD(T)": -10.1}, {"member": "Hf", "r²SCAN": -10.0, "LDA": -10.3, "PBE0": -9.9, "ωB97M-V": -9.8, "Hartree–Fock": -9.5, "MP2": -10.2, "CCSD(T)": -9.9}, {"member": "Ta", "r²SCAN": -9.8, "LDA": -10.1, "PBE0": -9.7, "ωB97M-V": -9.6, "Hartree–Fock": -9.2}, {"member": "W", "r²SCAN": -9.4, "LDA": -9.8, "PBE0": -9.4, "ωB97M-V": -9.3, "Hartree–Fock": -8.8}, {"member": "Re", "r²SCAN": -9.1, "LDA": -9.6, "PBE0": -9.1, "ωB97M-V": -9.0, "Hartree–Fock": -8.4, "MP2": -8.9, "CCSD(T)": -8.8}, {"member": "Os", "r²SCAN": -9.0, "LDA": -9.5, "PBE0": -9.0, "ωB97M-V": -8.9, "Hartree–Fock": -8.4, "MP2": -8.9, "CCSD(T)": -8.8}, {"member": "Ir", "r²SCAN": -8.5, "LDA": -9.0, "PBE0": -8.4, "ωB97M-V": -8.4, "Hartree–Fock": -7.8, "MP2": -8.4, "CCSD(T)": -8.2}, {"member": "Pt", "r²SCAN": -7.5, "LDA": -7.9, "PBE0": -7.4, "ωB97M-V": -7.3, "Hartree–Fock": -7.0, "MP2": -7.4, "CCSD(T)": -7.2}, {"member": "Au", "r²SCAN": -6.3, "LDA": -6.7, "PBE0": -6.2, "ωB97M-V": -6.0, "Hartree–Fock": -5.5, "MP2": -6.1, "CCSD(T)": -6.0}, {"member": "Hg", "r²SCAN": -5.1, "LDA": -5.5, "PBE0": -5.0, "ωB97M-V": -4.9, "Hartree–Fock": -4.3, "MP2": -4.9, "CCSD(T)": -4.7}, {"member": "Tl", "r²SCAN": -4.8, "LDA": -5.2, "PBE0": -4.7, "ωB97M-V": -4.6, "Hartree–Fock": -4.0, "MP2": -4.7, "CCSD(T)": -4.5}, {"member": "Pb", "r²SCAN": -4.5, "LDA": -4.9, "PBE0": -4.5, "ωB97M-V": -4.3, "Hartree–Fock": -3.8, "MP2": -4.5, "CCSD(T)": -4.3}, {"member": "Bi", "r²SCAN": -4.2, "LDA": -4.7, "PBE0": -4.2, "ωB97M-V": -4.1, "Hartree–Fock": -3.5, "MP2": -4.2, "CCSD(T)": -4.1}], "agreement": {"margin": 0.5, "all methods but Hartree–Fock": {"on_each_member's_sign": {"agree": 69, "disagree": 0}, "on_each_pair's_order": {"agree": 1975, "disagree": 0, "too_close_to_tell": 371}}, "all methods": {"on_each_member's_sign": {"agree": 69, "disagree": 0}, "on_each_pair's_order": {"agree": 1945, "disagree": 0, "too_close_to_tell": 401}}, "LDA against r²SCAN": {"on_each_member's_sign": {"agree": 69, "disagree": 0}, "on_each_pair's_order": {"agree": 2030, "disagree": 0, "too_close_to_tell": 316}, "mean_difference": -0.442, "mean_absolute_difference_as_percent_of_the_mean_size": 6.8, "mean_absolute_difference_in_changes_between_members_as_percent_of_their_mean_size": 3.6}, "PBE0 against r²SCAN": {"on_each_member's_sign": {"agree": 69, "disagree": 0}, "on_each_pair's_order": {"agree": 2035, "disagree": 0, "too_close_to_tell": 311}, "mean_difference": 0.0609, "mean_absolute_difference_as_percent_of_the_mean_size": 1.0, "mean_absolute_difference_in_changes_between_members_as_percent_of_their_mean_size": 2.6}, "ωB97M-V against r²SCAN": {"on_each_member's_sign": {"agree": 69, "disagree": 0}, "on_each_pair's_order": {"agree": 2025, "disagree": 0, "too_close_to_tell": 321}, "mean_difference": 0.157, "mean_absolute_difference_as_percent_of_the_mean_size": 2.4, "mean_absolute_difference_in_changes_between_members_as_percent_of_their_mean_size": 3.9}, "MP2 against r²SCAN": {"on_each_member's_sign": {"agree": 63, "disagree": 0}, "on_each_pair's_order": {"agree": 1675, "disagree": 0, "too_close_to_tell": 278}, "mean_difference": 0.081, "mean_absolute_difference_as_percent_of_the_mean_size": 2.1, "mean_absolute_difference_in_changes_between_members_as_percent_of_their_mean_size": 6.9}, "CCSD(T) against r²SCAN": {"on_each_member's_sign": {"agree": 63, "disagree": 0}, "on_each_pair's_order": {"agree": 1672, "disagree": 0, "too_close_to_tell": 281}, "mean_difference": 0.241, "mean_absolute_difference_as_percent_of_the_mean_size": 3.9, "mean_absolute_difference_in_changes_between_members_as_percent_of_their_mean_size": 6.6}, "Hartree–Fock against r²SCAN": {"on_each_member's_sign": {"agree": 69, "disagree": 0}, "on_each_pair's_order": {"agree": 1992, "disagree": 0, "too_close_to_tell": 354}, "mean_difference": 0.688, "mean_absolute_difference_as_percent_of_the_mean_size": 10.5, "mean_absolute_difference_in_changes_between_members_as_percent_of_their_mean_size": 9.4}}}, {"quantity": "the closest approach at 1000 eV, in Å", "methods_and_checks": [{"for": ["H", "He", "Li", "Be", "B", "C", "N", "O", "F", "Ne", "Na", "Mg", "Al", "Si", "P", "S", "Cl", "Ar", "K", "Ca", "Sc", "Ti", "V", "Cr", "Mn", "Fe", "Co", "Ni", "Zn", "Ga", "Ge", "As", "Se", "Br", "Kr", "Rb", "Sr", "Y", "Zr", "Nb", "Mo", "Ru", "Rh", "Pd", "Ag", "Cd", "In", "Sn", "Sb", "Te", "I", "Xe", "Cs", "Ba", "La", "Lu", "Hf", "Ta", "W", "Re", "Os", "Ir", "Pt", "Au", "Hg", "Tl", "Pb", "Bi"], "about": "All-electron calculations in PySCF, spin-unrestricted, with scalar relativity (spin-free X2C), Gaussian nuclei, density fitting and no spin–orbit coupling. The basis is Dyall's uncontracted all-electron triple-zeta one, to which we added even-tempered diffuse functions, and d and f functions in its gaps. It has no counterpoise correction. Of the functionals, r²SCAN is the main one, and only ωB97M-V has a term for dispersion. At each distance r²SCAN searched the spins and the numbers of filled σ, π, δ and φ orbitals, in the like double-zeta basis, with real orbitals and the symmetry C2v. It moved one electron at a time, tried the neighbouring distances' configurations and orbitals, and tried opposite spins on the two atoms. The other methods ranked up to twelve of its configurations within 2 eV of its lowest, in that basis. Its own lowest few and each of theirs were then run in the triple-zeta basis, where each method gives its lowest. They all start from r²SCAN's orbitals, so they can miss a state that it puts higher or lacks, as where Hartree–Fock would part the two spins further, or slide into another of the same symmetry. No solution's stability was tested, so one may be a saddle point, and too high. For each free atom, up to eight within 2 eV were run in every method. A d-block atom was also run from every high-spin filling of its s and d orbitals, and of their hybrids. Under about 100 eV, Hartree–Fock then made a like search of its own for the pair, and gives the lower of its two results. MP2 and CCSD(T) weren't run on that search's states. The turning point of a head-on collision with that energy in the centre-of-mass frame, by interpolating each method's energies. MP2 and CCSD(T) freeze the inner shells of heavy pairs. Hartree–Fock has no correlation, so it's also tallied apart. Pairs of noble gases missed our check against 26 curves of 14 pairs, which were fitted to the scattering of fast beams between 1954 and 1974, and mostly come from one review (Leonas, Sov. Phys. Usp. 15, 266 (1973)). At the middles of those curves, from 0.4 to 78 eV, r²SCAN's closest approach is off by a mean 5.4% (the mark was 5%, the signed mean is +3.7% and the worst 13%), CCSD(T)'s by 5.4% and the ZBL formula's by 9.7%. In its changes between pairs, of a mean 0.61 Å, r²SCAN is off by 21% (the mark was a third), with the right sign in 219 of the 222 over 0.1 Å. Other pairs are unchecked."}, {"for": ["Tc"], "about": "All-electron calculations in PySCF, spin-unrestricted, with scalar relativity (spin-free X2C), Gaussian nuclei, density fitting and no spin–orbit coupling. The basis is Dyall's uncontracted all-electron triple-zeta one, to which we added even-tempered diffuse functions, and d and f functions in its gaps. It has no counterpoise correction. Of the functionals, r²SCAN is the main one, and only ωB97M-V has a term for dispersion. At each distance r²SCAN searched the spins and the numbers of filled σ, π, δ and φ orbitals, in the like double-zeta basis, with real orbitals and the symmetry C2v. It moved one electron at a time, tried the neighbouring distances' configurations and orbitals, and tried opposite spins on the two atoms. The other methods ranked up to twelve of its configurations within 2 eV of its lowest, in that basis. Its own lowest few and each of theirs were then run in the triple-zeta basis, where each method gives its lowest. They all start from r²SCAN's orbitals, so they can miss a state that it puts higher or lacks, as where Hartree–Fock would part the two spins further, or slide into another of the same symmetry. No solution's stability was tested, so one may be a saddle point, and too high. For each free atom, up to eight within 2 eV were run in every method. A d-block atom was also run from every high-spin filling of its s and d orbitals, and of their hybrids. Under about 100 eV, Hartree–Fock then made a like search of its own for the pair, and gives the lower of its two results. MP2 and CCSD(T) weren't run on that search's states. Since r²SCAN doesn't keep Tc's d⁵s², every method, with MP2 and CCSD(T), was also run under about 15 eV from the free atoms' Hartree–Fock orbitals, with Tc in that state and any spins opposed, and gives its lowest result. The turning point of a head-on collision with that energy in the centre-of-mass frame, by interpolating each method's energies. MP2 and CCSD(T) freeze the inner shells of heavy pairs. Hartree–Fock has no correlation, so it's also tallied apart. Pairs of noble gases missed our check against 26 curves of 14 pairs, which were fitted to the scattering of fast beams between 1954 and 1974, and mostly come from one review (Leonas, Sov. Phys. Usp. 15, 266 (1973)). At the middles of those curves, from 0.4 to 78 eV, r²SCAN's closest approach is off by a mean 5.4% (the mark was 5%, the signed mean is +3.7% and the worst 13%), CCSD(T)'s by 5.4% and the ZBL formula's by 9.7%. In its changes between pairs, of a mean 0.61 Å, r²SCAN is off by 21% (the mark was a third), with the right sign in 219 of the 222 over 0.1 Å. Other pairs are unchecked."}], "members": [{"member": "H", "r²SCAN": 0.226, "LDA": 0.226, "PBE0": 0.226, "ωB97M-V": 0.226, "Hartree–Fock": 0.226, "MP2": 0.226, "CCSD(T)": 0.226}, {"member": "He", "r²SCAN": 0.305, "LDA": 0.305, "PBE0": 0.305, "ωB97M-V": 0.305, "Hartree–Fock": 0.305, "MP2": 0.305, "CCSD(T)": 0.305}, {"member": "Li", "r²SCAN": 0.358, "LDA": 0.358, "PBE0": 0.358, "ωB97M-V": 0.358, "Hartree–Fock": 0.358, "MP2": 0.358, "CCSD(T)": 0.358}, {"member": "Be", "r²SCAN": 0.397, "LDA": 0.396, "PBE0": 0.397, "ωB97M-V": 0.397, "Hartree–Fock": 0.397, "MP2": 0.397, "CCSD(T)": 0.397}, {"member": "B", "r²SCAN": 0.427, "LDA": 0.426, "PBE0": 0.427, "ωB97M-V": 0.427, "Hartree–Fock": 0.427, "MP2": 0.427, "CCSD(T)": 0.427}, {"member": "C", "r²SCAN": 0.452, "LDA": 0.452, "PBE0": 0.452, "ωB97M-V": 0.453, "Hartree–Fock": 0.453, "MP2": 0.453, "CCSD(T)": 0.453}, {"member": "N", "r²SCAN": 0.475, "LDA": 0.474, "PBE0": 0.475, "ωB97M-V": 0.475, "Hartree–Fock": 0.475, "MP2": 0.475, "CCSD(T)": 0.475}, {"member": "O", "r²SCAN": 0.494, "LDA": 0.493, "PBE0": 0.494, "ωB97M-V": 0.494, "Hartree–Fock": 0.494, "MP2": 0.494, "CCSD(T)": 0.494}, {"member": "F", "r²SCAN": 0.511, "LDA": 0.51, "PBE0": 0.511, "ωB97M-V": 0.511, "Hartree–Fock": 0.511, "MP2": 0.511, "CCSD(T)": 0.511}, {"member": "Ne", "r²SCAN": 0.529, "LDA": 0.528, "PBE0": 0.529, "ωB97M-V": 0.529, "Hartree–Fock": 0.529, "MP2": 0.528, "CCSD(T)": 0.528}, {"member": "Na", "r²SCAN": 0.544, "LDA": 0.543, "PBE0": 0.543, "ωB97M-V": 0.544, "Hartree–Fock": 0.544, "MP2": 0.544, "CCSD(T)": 0.544}, {"member": "Mg", "r²SCAN": 0.556, "LDA": 0.556, "PBE0": 0.556, "ωB97M-V": 0.557, "Hartree–Fock": 0.557}, {"member": "Al", "r²SCAN": 0.568, "LDA": 0.567, "PBE0": 0.568, "ωB97M-V": 0.568, "Hartree–Fock": 0.568}, {"member": "Si", "r²SCAN": 0.578, "LDA": 0.577, "PBE0": 0.578, "ωB97M-V": 0.578, "Hartree–Fock": 0.579, "MP2": 0.578, "CCSD(T)": 0.578}, {"member": "P", "r²SCAN": 0.588, "LDA": 0.587, "PBE0": 0.588, "ωB97M-V": 0.588, "Hartree–Fock": 0.589, "MP2": 0.588, "CCSD(T)": 0.588}, {"member": "S", "r²SCAN": 0.599, "LDA": 0.597, "PBE0": 0.599, "ωB97M-V": 0.599, "Hartree–Fock": 0.599, "MP2": 0.599, "CCSD(T)": 0.599}, {"member": "Cl", "r²SCAN": 0.609, "LDA": 0.608, "PBE0": 0.609, "ωB97M-V": 0.609, "Hartree–Fock": 0.61, "MP2": 0.609, "CCSD(T)": 0.609}, {"member": "Ar", "r²SCAN": 0.619, "LDA": 0.618, "PBE0": 0.619, "ωB97M-V": 0.619, "Hartree–Fock": 0.62, "MP2": 0.619, "CCSD(T)": 0.62}, {"member": "K", "r²SCAN": 0.627, "LDA": 0.625, "PBE0": 0.627, "ωB97M-V": 0.627, "Hartree–Fock": 0.628, "MP2": 0.627, "CCSD(T)": 0.627}, {"member": "Ca", "r²SCAN": 0.633, "LDA": 0.631, "PBE0": 0.633, "ωB97M-V": 0.633, "Hartree–Fock": 0.634}, {"member": "Sc", "r²SCAN": 0.637, "LDA": 0.636, "PBE0": 0.637, "ωB97M-V": 0.637, "Hartree–Fock": 0.638}, {"member": "Ti", "r²SCAN": 0.641, "LDA": 0.64, "PBE0": 0.641, "ωB97M-V": 0.641, "Hartree–Fock": 0.642}, {"member": "V", "r²SCAN": 0.644, "LDA": 0.643, "PBE0": 0.644, "ωB97M-V": 0.644, "Hartree–Fock": 0.645, "MP2": 0.644, "CCSD(T)": 0.644}, {"member": "Cr", "r²SCAN": 0.647, "LDA": 0.646, "PBE0": 0.647, "ωB97M-V": 0.647, "Hartree–Fock": 0.648}, {"member": "Mn", "r²SCAN": 0.649, "LDA": 0.648, "PBE0": 0.649, "ωB97M-V": 0.65, "Hartree–Fock": 0.65}, {"member": "Fe", "r²SCAN": 0.651, "LDA": 0.65, "PBE0": 0.651, "ωB97M-V": 0.652, "Hartree–Fock": 0.652}, {"member": "Co", "r²SCAN": 0.654, "LDA": 0.653, "PBE0": 0.654, "ωB97M-V": 0.654, "Hartree–Fock": 0.655}, {"member": "Ni", "r²SCAN": 0.657, "LDA": 0.656, "PBE0": 0.657, "ωB97M-V": 0.657, "Hartree–Fock": 0.658}, {"member": "Zn", "r²SCAN": 0.667, "LDA": 0.666, "PBE0": 0.667, "ωB97M-V": 0.667, "Hartree–Fock": 0.667}, {"member": "Ga", "r²SCAN": 0.672, "LDA": 0.672, "PBE0": 0.672, "ωB97M-V": 0.673, "Hartree–Fock": 0.673}, {"member": "Ge", "r²SCAN": 0.678, "LDA": 0.677, "PBE0": 0.678, "ωB97M-V": 0.678, "Hartree–Fock": 0.679}, {"member": "As", "r²SCAN": 0.684, "LDA": 0.683, "PBE0": 0.684, "ωB97M-V": 0.685, "Hartree–Fock": 0.685, "MP2": 0.685, "CCSD(T)": 0.685}, {"member": "Se", "r²SCAN": 0.691, "LDA": 0.69, "PBE0": 0.691, "ωB97M-V": 0.692, "Hartree–Fock": 0.692, "MP2": 0.692, "CCSD(T)": 0.692}, {"member": "Br", "r²SCAN": 0.699, "LDA": 0.698, "PBE0": 0.699, "ωB97M-V": 0.699, "Hartree–Fock": 0.7, "MP2": 0.699, "CCSD(T)": 0.699}, {"member": "Kr", "r²SCAN": 0.707, "LDA": 0.705, "PBE0": 0.707, "ωB97M-V": 0.707, "Hartree–Fock": 0.708, "MP2": 0.707, "CCSD(T)": 0.707}, {"member": "Rb", "r²SCAN": 0.713, "LDA": 0.712, "PBE0": 0.713, "ωB97M-V": 0.713, "Hartree–Fock": 0.714, "MP2": 0.713, "CCSD(T)": 0.713}, {"member": "Sr", "r²SCAN": 0.718, "LDA": 0.717, "PBE0": 0.718, "ωB97M-V": 0.718, "Hartree–Fock": 0.719}, {"member": "Y", "r²SCAN": 0.722, "LDA": 0.721, "PBE0": 0.722, "ωB97M-V": 0.722, "Hartree–Fock": 0.723}, {"member": "Zr", "r²SCAN": 0.726, "LDA": 0.725, "PBE0": 0.726, "ωB97M-V": 0.726, "Hartree–Fock": 0.727}, {"member": "Nb", "r²SCAN": 0.73, "LDA": 0.728, "PBE0": 0.729, "ωB97M-V": 0.73, "Hartree–Fock": 0.731}, {"member": "Mo", "r²SCAN": 0.733, "LDA": 0.732, "PBE0": 0.733, "ωB97M-V": 0.733, "Hartree–Fock": 0.734}, {"member": "Tc", "r²SCAN": 0.736, "LDA": 0.734, "PBE0": 0.735, "ωB97M-V": 0.736, "Hartree–Fock": 0.737}, {"member": "Ru", "r²SCAN": 0.738, "LDA": 0.737, "PBE0": 0.738, "ωB97M-V": 0.738, "Hartree–Fock": 0.739}, {"member": "Rh", "r²SCAN": 0.741, "LDA": 0.74, "PBE0": 0.741, "ωB97M-V": 0.741, "Hartree–Fock": 0.742}, {"member": "Pd", "r²SCAN": 0.745, "LDA": 0.743, "PBE0": 0.744, "ωB97M-V": 0.745, "Hartree–Fock": 0.745}, {"member": "Ag", "r²SCAN": 0.749, "LDA": 0.747, "PBE0": 0.749, "ωB97M-V": 0.749, "Hartree–Fock": 0.75}, {"member": "Cd", "r²SCAN": 0.754, "LDA": 0.753, "PBE0": 0.754, "ωB97M-V": 0.754, "Hartree–Fock": 0.755}, {"member": "In", "r²SCAN": 0.758, "LDA": 0.757, "PBE0": 0.758, "ωB97M-V": 0.759, "Hartree–Fock": 0.76}, {"member": "Sn", "r²SCAN": 0.763, "LDA": 0.761, "PBE0": 0.762, "ωB97M-V": 0.763, "Hartree–Fock": 0.764}, {"member": "Sb", "r²SCAN": 0.766, "LDA": 0.765, "PBE0": 0.766, "ωB97M-V": 0.767, "Hartree–Fock": 0.769}, {"member": "Te", "r²SCAN": 0.77, "LDA": 0.769, "PBE0": 0.77, "ωB97M-V": 0.771, "Hartree–Fock": 0.773}, {"member": "I", "r²SCAN": 0.774, "LDA": 0.772, "PBE0": 0.774, "ωB97M-V": 0.775, "Hartree–Fock": 0.777, "MP2": 0.776, "CCSD(T)": 0.776}, {"member": "Xe", "r²SCAN": 0.778, "LDA": 0.776, "PBE0": 0.778, "ωB97M-V": 0.778, "Hartree–Fock": 0.781, "MP2": 0.779, "CCSD(T)": 0.78}, {"member": "Cs", "r²SCAN": 0.78, "LDA": 0.778, "PBE0": 0.78, "ωB97M-V": 0.78, "Hartree–Fock": 0.783, "MP2": 0.781, "CCSD(T)": 0.781}, {"member": "Ba", "r²SCAN": 0.78, "LDA": 0.778, "PBE0": 0.78, "ωB97M-V": 0.78, "Hartree–Fock": 0.783, "MP2": 0.781, "CCSD(T)": 0.782}, {"member": "La", "r²SCAN": 0.778, "LDA": 0.776, "PBE0": 0.778, "ωB97M-V": 0.779, "Hartree–Fock": 0.782, "MP2": 0.78, "CCSD(T)": 0.78}, {"member": "Lu", "r²SCAN": 0.764, "LDA": 0.763, "PBE0": 0.764, "ωB97M-V": 0.765, "Hartree–Fock": 0.764}, {"member": "Hf", "r²SCAN": 0.767, "LDA": 0.766, "PBE0": 0.767, "ωB97M-V": 0.767, "Hartree–Fock": 0.767}, {"member": "Ta", "r²SCAN": 0.77, "LDA": 0.769, "PBE0": 0.77, "ωB97M-V": 0.77, "Hartree–Fock": 0.771}, {"member": "W", "r²SCAN": 0.774, "LDA": 0.772, "PBE0": 0.773, "ωB97M-V": 0.774, "Hartree–Fock": 0.774}, {"member": "Re", "r²SCAN": 0.777, "LDA": 0.776, "PBE0": 0.777, "ωB97M-V": 0.777, "Hartree–Fock": 0.777}, {"member": "Os", "r²SCAN": 0.78, "LDA": 0.779, "PBE0": 0.78, "ωB97M-V": 0.78, "Hartree–Fock": 0.78}, {"member": "Ir", "r²SCAN": 0.783, "LDA": 0.782, "PBE0": 0.783, "ωB97M-V": 0.783, "Hartree–Fock": 0.784}, {"member": "Pt", "r²SCAN": 0.787, "LDA": 0.786, "PBE0": 0.787, "ωB97M-V": 0.787, "Hartree–Fock": 0.788}, {"member": "Au", "r²SCAN": 0.792, "LDA": 0.791, "PBE0": 0.792, "ωB97M-V": 0.792, "Hartree–Fock": 0.793}, {"member": "Hg", "r²SCAN": 0.798, "LDA": 0.797, "PBE0": 0.798, "ωB97M-V": 0.798, "Hartree–Fock": 0.799}, {"member": "Tl", "r²SCAN": 0.803, "LDA": 0.802, "PBE0": 0.803, "ωB97M-V": 0.803, "Hartree–Fock": 0.804}, {"member": "Pb", "r²SCAN": 0.808, "LDA": 0.806, "PBE0": 0.808, "ωB97M-V": 0.808, "Hartree–Fock": 0.809}, {"member": "Bi", "r²SCAN": 0.812, "LDA": 0.811, "PBE0": 0.812, "ωB97M-V": 0.812, "Hartree–Fock": 0.814}], "agreement": {"margin": 0.005, "all methods but Hartree–Fock": {"on_each_member's_sign": {"agree": 69, "disagree": 0}, "on_each_pair's_order": {"agree": 2266, "disagree": 0, "too_close_to_tell": 80}}, "all methods": {"on_each_member's_sign": {"agree": 69, "disagree": 0}, "on_each_pair's_order": {"agree": 2261, "disagree": 0, "too_close_to_tell": 85}}, "LDA against r²SCAN": {"on_each_member's_sign": {"agree": 69, "disagree": 0}, "on_each_pair's_order": {"agree": 2271, "disagree": 0, "too_close_to_tell": 75}, "mean_difference": -0.00114, "mean_absolute_difference_as_percent_of_the_mean_size": 0.2, "mean_absolute_difference_in_changes_between_members_as_percent_of_their_mean_size": 0.4}, "PBE0 against r²SCAN": {"on_each_member's_sign": {"agree": 69, "disagree": 0}, "on_each_pair's_order": {"agree": 2272, "disagree": 0, "too_close_to_tell": 74}, "mean_difference": -8.7e-05, "mean_absolute_difference_as_percent_of_the_mean_size": 0.0, "mean_absolute_difference_in_changes_between_members_as_percent_of_their_mean_size": 0.1}, "ωB97M-V against r²SCAN": {"on_each_member's_sign": {"agree": 69, "disagree": 0}, "on_each_pair's_order": {"agree": 2266, "disagree": 0, "too_close_to_tell": 80}, "mean_difference": 0.000188, "mean_absolute_difference_as_percent_of_the_mean_size": 0.0, "mean_absolute_difference_in_changes_between_members_as_percent_of_their_mean_size": 0.2}, "MP2 against r²SCAN": {"on_each_member's_sign": {"agree": 28, "disagree": 0}, "on_each_pair's_order": {"agree": 368, "disagree": 0, "too_close_to_tell": 10}, "mean_difference": 0.000321, "mean_absolute_difference_as_percent_of_the_mean_size": 0.1, "mean_absolute_difference_in_changes_between_members_as_percent_of_their_mean_size": 0.4}, "CCSD(T) against r²SCAN": {"on_each_member's_sign": {"agree": 28, "disagree": 0}, "on_each_pair's_order": {"agree": 369, "disagree": 0, "too_close_to_tell": 9}, "mean_difference": 0.000429, "mean_absolute_difference_as_percent_of_the_mean_size": 0.1, "mean_absolute_difference_in_changes_between_members_as_percent_of_their_mean_size": 0.4}, "Hartree–Fock against r²SCAN": {"on_each_member's_sign": {"agree": 69, "disagree": 0}, "on_each_pair's_order": {"agree": 2266, "disagree": 0, "too_close_to_tell": 80}, "mean_difference": 0.000971, "mean_absolute_difference_as_percent_of_the_mean_size": 0.1, "mean_absolute_difference_in_changes_between_members_as_percent_of_their_mean_size": 0.6}}}]}